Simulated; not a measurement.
{"series": "Selective deposition: a layer of Si(nPr)(OMe)₃ [trimethoxy(propyl)silane] on each surface", "what_changes": "the surface", "about": "These values are gathered from the members' own records, and the series may have further members that aren't given here. A pair of members is compared in the methods that have both. The methods disagree on it if two put it in opposite orders, each by more than any stated margin, and it's otherwise too close to tell if one is within that margin. Signs are counted likewise. A percentage is null where the mean size is within the margin. Agreement between methods doesn't show that they're right.", "quantities": [{"quantity": "the energy of adding the first molecule, in eV", "methods_and_checks": [{"for": ["Cu₂O(100) with 5.6 bridging OH per nm² (a model of copper's native oxide)", "amorphous HfO₂ with 6.7 OH per nm²", "amorphous MoO₃ with 4.1 OH per nm² (a model of molybdenum's native oxide)", "amorphous SiO₂ with 4.1 OH per nm²", "amorphous Ta₂O₅ with 4.7 OH per nm²", "amorphous TiO₂ with 4.1 OH per nm²", "amorphous WO₃ with 4.1 OH per nm² (a model of tungsten's native oxide)", "hydroxylated monoclinic ZrO₂(-111), with 4.5 bridging OH per nm²", "methylated amorphous SiO₂ (a model of SiOCH), with 2.8 Si–CH₃ and 1.4 OH per nm²", "wurtzite CoO(0001) with 5.7 bridging OH per nm² (a model of cobalt's native oxide)", "β-Si₃N₄(0001) with 6.0 OH and 6.0 NH per nm²"], "about": "Plane-wave PAW DFT on slabs in the DFT code, with no zero-point terms. Learned potentials proposed the packings, r²SCAN+rVV10 relaxed them, and any other method is a single point on those. Each energy is that of its own equation, and the full layer is by our own criterion. A lower packing may exist. This method's transition states missed our check against measurements: r²SCAN+rVV10 put 18 of 19, mostly of small molecules on silicon and metals, lower against the gas than experiments do, and was off by 0.38 eV on average (76% of their mean size, or 3.7 decades in a rate at 250 °C), and rev-vdW-DF2 by 0.30 eV (59%). A second check judged r²SCAN+rVV10's mean errors by pass marks that we fixed beforehand. Its measurements are mostly of small molecules, and its desorptions mostly of weakly bound ones, near 200 K. The 55 free-energy barriers to desorption from metals were 22% off, mostly too high, which passes, but is no better than guessing one value for all (rev-vdW-DF2 was 30% off, mostly too low, and misses). Without Au and Ag r²SCAN+rVV10's error is 32%, which would miss. The 31 on bare oxides and graphite were 18% off, which passes (rev-vdW-DF2 was 29% off, and misses). The 20 prefactors of desorption were 1.5 decades off, mostly too high, which only just passes, but is no better than guessing one value for all. The 16 free-energy barriers to a first reaction on metals were 26% off, mostly too low, which misses (rev-vdW-DF2 was 26% off, mostly too low, and misses). The 14 free-energy barriers to a layer's decomposition on metals were 51% off, mostly too high, which misses, and is no better than guessing one value for all (rev-vdW-DF2 was 50% off, and misses). The worst was four times too high, in a perfect layer that left its fragments no free site, and 3 more layers gave no value. The 10 chances that a precursor reacts at a collision were 4.2 decades off, too high in 8, which misses, and is no better than guessing one value for all (rev-vdW-DF2 was 4.0 decades off, too high in 8, and misses). About half of those references are our estimates from the dose that saturates a face, whereas the calculation is for its best site. The 12 chances that H₂ or CH₄ reacts at a collision with a metal were 1.6 decades off, too high in 12, which passes (rev-vdW-DF2 was 1.0 decades off, too high in 10, and passes). The 43 full layers' densities were 27% off, which misses. On metals the outcome was right for 42 of 43 molecules that react on heating, and 18 of 27 that leave whole, which misses. Another 5 of its slowest cases hadn't ended. No rate was checked for a precursor of Mo, Ru or Hf, on a native oxide, or for any precursor on a layer. These are calculated steps on ideal slabs, and no forecast of whether or where a film grows, even where the methods agree. A rule that we built on such steps called 22 of 50 published cases of selective deposition rightly (44%), where always saying “no selectivity” gets 25."}, {"for": ["TiN(111), with a full layer of O in the places of the next N, and H on one O in three", "a disordered RuO₂ layer on Ru(0001), with 3.8 OH per nm² (a model of ruthenium's native oxide)", "bare C54-TiSi₂(001)", "bare Cu(111)", "bare Mo(110)", "bare Pt(111)", "bare Ru(0001)", "bare TiN(100)", "bare W(110)", "bare cubic TaN(100), distorted"], "about": "Plane-wave PAW DFT on slabs in the DFT code, with no zero-point terms. Learned potentials proposed the packings, r²SCAN+rVV10 relaxed them, and any other method is a single point on those. Each energy is that of its own equation, and the full layer is by our own criterion. A lower packing may exist. This method's transition states missed our check against measurements: r²SCAN+rVV10 put 18 of 19, mostly of small molecules on silicon and metals, lower against the gas than experiments do, and was off by 0.38 eV on average (76% of their mean size, or 3.7 decades in a rate at 250 °C), and rev-vdW-DF2 by 0.30 eV (59%). A second check judged r²SCAN+rVV10's mean errors by pass marks that we fixed beforehand. Its measurements are mostly of small molecules, and its desorptions mostly of weakly bound ones, near 200 K. The 55 free-energy barriers to desorption from metals were 22% off, mostly too high, which passes, but is no better than guessing one value for all (rev-vdW-DF2 was 30% off, mostly too low, and misses). Without Au and Ag r²SCAN+rVV10's error is 32%, which would miss. The 31 on bare oxides and graphite were 18% off, which passes (rev-vdW-DF2 was 29% off, and misses). The 20 prefactors of desorption were 1.5 decades off, mostly too high, which only just passes, but is no better than guessing one value for all. The 16 free-energy barriers to a first reaction on metals were 26% off, mostly too low, which misses (rev-vdW-DF2 was 26% off, mostly too low, and misses). The 14 free-energy barriers to a layer's decomposition on metals were 51% off, mostly too high, which misses, and is no better than guessing one value for all (rev-vdW-DF2 was 50% off, and misses). The worst was four times too high, in a perfect layer that left its fragments no free site, and 3 more layers gave no value. The 10 chances that a precursor reacts at a collision were 4.2 decades off, too high in 8, which misses, and is no better than guessing one value for all (rev-vdW-DF2 was 4.0 decades off, too high in 8, and misses). About half of those references are our estimates from the dose that saturates a face, whereas the calculation is for its best site. The 12 chances that H₂ or CH₄ reacts at a collision with a metal were 1.6 decades off, too high in 12, which passes (rev-vdW-DF2 was 1.0 decades off, too high in 10, and passes). The 43 full layers' densities were 27% off, which misses. On metals the outcome was right for 42 of 43 molecules that react on heating, and 18 of 27 that leave whole, which misses. Another 5 of its slowest cases hadn't ended. No rate was checked for a precursor of Mo, Ru or Hf, on a native oxide, or for any precursor on a layer. The agreement is also counted without RPBE, for lack of a dispersion term. These are calculated steps on ideal slabs, and no forecast of whether or where a film grows, even where the methods agree. A rule that we built on such steps called 22 of 50 published cases of selective deposition rightly (44%), where always saying “no selectivity” gets 25."}], "members": [{"member": "Cu₂O(100) with 5.6 bridging OH per nm² (a model of copper's native oxide)", "note": "Si(nPr)(OMe)₃ + H* → SiC₅H₁₃O₂* + CH₄O, up to 2.1 per nm². Its own record lists a doubt.", "r²SCAN+rVV10": -0.95, "rev-vdW-DF2": -0.72, "optB88-vdW": -0.93, "HSE06-D3(BJ)": -1.11}, {"member": "TiN(111), with a full layer of O in the places of the next N, and H on one O in three", "note": "Si(nPr)(OMe)₃ + H* → SiC₅H₁₃O₂* + CH₄O, up to 1.8 per nm². Our oxidised TiN ends in a closed, ordered layer, in which each O is bonded to three Ti, with no terminal OH or open Ti. In r²SCAN+rVV10 at 250 °C, eight inhibitors reacted 3 to 26 decades more slowly on it than on our amorphous TiO₂, so a real, disordered oxide on TiN may be far more reactive.", "r²SCAN+rVV10": -0.8, "rev-vdW-DF2": -0.71, "optB88-vdW": -0.93, "RPBE": 0.45}, {"member": "a disordered RuO₂ layer on Ru(0001), with 3.8 OH per nm² (a model of ruthenium's native oxide)", "note": "Si(nPr)(OMe)₃ → SiC₅H₁₃O₂* + CH₃O*, up to 1.3 per nm². Its own record lists a doubt.", "r²SCAN+rVV10": -2.2, "rev-vdW-DF2": -1.58, "optB88-vdW": -1.93, "RPBE": 0.51}, {"member": "amorphous HfO₂ with 6.7 OH per nm²", "note": "Si(nPr)(OMe)₃ + H* → SiC₅H₁₃O₂* + CH₄O, up to 2.5 per nm².", "r²SCAN+rVV10": -0.99, "rev-vdW-DF2": -0.85, "optB88-vdW": -1.1, "HSE06-D3(BJ)": -1.19, "ωB97M-V": -1.07}, {"member": "amorphous MoO₃ with 4.1 OH per nm² (a model of molybdenum's native oxide)", "note": "Si(nPr)(OMe)₃ → SiC₅H₁₃O₂* + CH₃O*, up to 1.4 per nm². Its own record lists a doubt.", "r²SCAN+rVV10": -1.06, "rev-vdW-DF2": -0.92, "optB88-vdW": -1.27, "HSE06-D3(BJ)": -1.04, "ωB97M-V": -0.96}, {"member": "amorphous SiO₂ with 4.1 OH per nm²", "note": "Si(nPr)(OMe)₃ + H* → SiC₅H₁₃O₂* + CH₄O, up to 2.8 per nm². Its own record lists a doubt.", "r²SCAN+rVV10": -0.97, "rev-vdW-DF2": -0.94, "optB88-vdW": -1.12, "HSE06-D3(BJ)": -1.1, "ωB97M-V": -1.0}, {"member": "amorphous Ta₂O₅ with 4.7 OH per nm²", "note": "Si(nPr)(OMe)₃ + H* → SiC₅H₁₃O₂* + CH₄O, up to 1.6 per nm².", "r²SCAN+rVV10": -1.3, "rev-vdW-DF2": -1.21, "optB88-vdW": -1.46, "HSE06-D3(BJ)": -1.56, "ωB97M-V": -1.37}, {"member": "amorphous TiO₂ with 4.1 OH per nm²", "note": "Si(nPr)(OMe)₃ + H* → SiC₅H₁₃O₂* + CH₄O, up to 2.0 per nm². Its own record lists a doubt.", "r²SCAN+rVV10": -1.25, "rev-vdW-DF2": -1.06, "optB88-vdW": -1.29, "HSE06-D3(BJ)": -1.37, "ωB97M-V": -1.32}, {"member": "amorphous WO₃ with 4.1 OH per nm² (a model of tungsten's native oxide)", "note": "Si(nPr)(OMe)₃ + H* → SiC₅H₁₃O₂* + CH₄O, up to 2.0 per nm². Its own record lists a doubt.", "r²SCAN+rVV10": -0.96, "rev-vdW-DF2": -0.84, "optB88-vdW": -1.08, "HSE06-D3(BJ)": -0.95, "ωB97M-V": -0.99}, {"member": "bare C54-TiSi₂(001)", "note": "Si(nPr)(OMe)₃ → SiC₅H₁₃O₂* + CH₃O*, up to 1.3 per nm². Its own record lists a doubt.", "r²SCAN+rVV10": -2.63, "rev-vdW-DF2": -2.63, "optB88-vdW": -2.73, "RPBE": -0.74}, {"member": "bare Cu(111)", "note": "Si(nPr)(OMe)₃ → SiC₆H₁₅O₃* + ½ H₂ (scission of one of its C–H bonds), up to 2.0 per nm². Its own record lists a doubt.", "r²SCAN+rVV10": -0.35, "rev-vdW-DF2": 0.07, "optB88-vdW": -0.09, "RPBE": 2.03}, {"member": "bare Mo(110)", "note": "Si(nPr)(OMe)₃ → SiC₅H₁₃O₂* + CH₂O* + ½ H₂ (scission of one of its C–H bonds, in whose relaxed product other bonds changed too (Si–O parted)), up to 2.0 per nm². Its own record lists a doubt.", "r²SCAN+rVV10": -2.9, "rev-vdW-DF2": -2.66, "optB88-vdW": -2.62, "RPBE": -0.52}, {"member": "bare Pt(111)", "note": "Si(nPr)(OMe)₃ → SiC₆H₁₅O₃* + ½ H₂ (scission of one of its C–H bonds), up to 1.8 per nm².", "r²SCAN+rVV10": -1.28, "rev-vdW-DF2": -0.84, "optB88-vdW": -0.96, "RPBE": 1.37}, {"member": "bare Ru(0001)", "note": "Si(nPr)(OMe)₃ → SiC₆H₁₅O₃* + ½ H₂ (scission of one of its C–H bonds), up to 1.9 per nm².", "r²SCAN+rVV10": -1.76, "rev-vdW-DF2": -1.34, "optB88-vdW": -1.39, "RPBE": 1.04}, {"member": "bare TiN(100)", "note": "Si(nPr)(OMe)₃ → SiC₅H₁₃O₂* + CH₃O*, up to 1.7 per nm². Its own record lists a doubt.", "r²SCAN+rVV10": -1.93, "rev-vdW-DF2": -1.57, "optB88-vdW": -1.81, "RPBE": 0.45}, {"member": "bare W(110)", "note": "Si(nPr)(OMe)₃ → SiC₅H₁₃O₂* + CH₂O* + ½ H₂ (scission of one of its C–H bonds), up to 2.0 per nm². Its own record lists a doubt.", "r²SCAN+rVV10": -2.94, "rev-vdW-DF2": -2.58, "optB88-vdW": -2.53, "RPBE": -0.47}, {"member": "bare cubic TaN(100), distorted", "note": "Si(nPr)(OMe)₃ → SiC₆H₁₅O₃* + ½ H₂ (scission of one of its C–H bonds on the face's metal atoms), up to 1.3 per nm². Its own record lists a doubt. Our TaN(100) has only three planes, which may be too few. ", "r²SCAN+rVV10": -3.09, "rev-vdW-DF2": -2.54, "optB88-vdW": -2.7, "RPBE": 0.22}, {"member": "hydroxylated monoclinic ZrO₂(-111), with 4.5 bridging OH per nm²", "note": "Si(nPr)(OMe)₃ + H* → SiC₅H₁₃O₂* + CH₄O, up to 2.3 per nm². Its own record lists a doubt.", "r²SCAN+rVV10": -1.74, "rev-vdW-DF2": -1.49, "optB88-vdW": -1.65, "HSE06-D3(BJ)": -2.06, "ωB97M-V": -1.89}, {"member": "methylated amorphous SiO₂ (a model of SiOCH), with 2.8 Si–CH₃ and 1.4 OH per nm²", "note": "Si(nPr)(OMe)₃ + H* → SiC₅H₁₃O₂* + CH₄O, up to 0.7 per nm². Its own record lists a doubt.", "r²SCAN+rVV10": -0.73, "rev-vdW-DF2": -0.69, "optB88-vdW": -0.93, "HSE06-D3(BJ)": -0.88, "ωB97M-V": -0.81}, {"member": "wurtzite CoO(0001) with 5.7 bridging OH per nm² (a model of cobalt's native oxide)", "note": "Si(nPr)(OMe)₃ + H* → SiC₅H₁₃O₂* + CH₄O, up to 2.8 per nm². Its own record lists a doubt. On the cobalt oxide, rev-vdW-DF2 and optB88-vdW nearly close the slab's gap (to 0.1 and 0.2 eV, against 0.9 in r²SCAN+rVV10 and 2.6 in HSE06-D3(BJ)), so their values there deserve less trust. For two layers' loss by heat they put the products 0.4 to 1.1 eV (18 to 36%) below r²SCAN+rVV10's, where HSE06-D3(BJ) put them 0.3 eV above.", "r²SCAN+rVV10": -0.99, "rev-vdW-DF2": -0.78, "optB88-vdW": -1.0, "HSE06-D3(BJ)": -1.06}, {"member": "β-Si₃N₄(0001) with 6.0 OH and 6.0 NH per nm²", "note": "Si(nPr)(OMe)₃ + H* → SiC₅H₁₃O₂* + CH₄O, up to 2.0 per nm². Its own record lists a doubt.", "r²SCAN+rVV10": -0.86, "rev-vdW-DF2": -0.72, "optB88-vdW": -0.98, "HSE06-D3(BJ)": -0.93, "ωB97M-V": -0.99}], "agreement": {"margin": 0.03, "all methods but RPBE": {"on_each_member's_sign": {"agree": 20, "disagree": 1}, "on_each_pair's_order": {"agree": 165, "disagree": 20, "too_close_to_tell": 25}}, "all methods": {"on_each_member's_sign": {"agree": 14, "disagree": 7}, "on_each_pair's_order": {"agree": 162, "disagree": 24, "too_close_to_tell": 24}}, "rev-vdW-DF2 against r²SCAN+rVV10": {"on_each_member's_sign": {"agree": 20, "disagree": 1}, "on_each_pair's_order": {"agree": 181, "disagree": 7, "too_close_to_tell": 22}, "mean_difference": 0.242, "mean_absolute_difference_as_percent_of_the_mean_size": 16.0, "mean_absolute_difference_in_changes_between_members_as_percent_of_their_mean_size": 22.1}, "optB88-vdW against r²SCAN+rVV10": {"on_each_member's_sign": {"agree": 21, "disagree": 0}, "on_each_pair's_order": {"agree": 179, "disagree": 10, "too_close_to_tell": 21}, "mean_difference": 0.0562, "mean_absolute_difference_as_percent_of_the_mean_size": 12.2, "mean_absolute_difference_in_changes_between_members_as_percent_of_their_mean_size": 27.5}, "HSE06-D3(BJ) against r²SCAN+rVV10": {"on_each_member's_sign": {"agree": 11, "disagree": 0}, "on_each_pair's_order": {"agree": 41, "disagree": 4, "too_close_to_tell": 10}, "mean_difference": -0.132, "mean_absolute_difference_as_percent_of_the_mean_size": 12.8, "mean_absolute_difference_in_changes_between_members_as_percent_of_their_mean_size": 42.6}, "ωB97M-V against r²SCAN+rVV10": {"on_each_member's_sign": {"agree": 9, "disagree": 0}, "on_each_pair's_order": {"agree": 27, "disagree": 2, "too_close_to_tell": 7}, "mean_difference": -0.06, "mean_absolute_difference_as_percent_of_the_mean_size": 7.5, "mean_absolute_difference_in_changes_between_members_as_percent_of_their_mean_size": 23.4}, "RPBE against r²SCAN+rVV10": {"on_each_member's_sign": {"agree": 3, "disagree": 7}, "on_each_pair's_order": {"agree": 34, "disagree": 10, "too_close_to_tell": 1}, "mean_difference": 2.42, "mean_absolute_difference_as_percent_of_the_mean_size": 121.8, "mean_absolute_difference_in_changes_between_members_as_percent_of_their_mean_size": 54.2}}}, {"quantity": "the mean energy of adding a molecule, up to the full layer, in eV", "methods_and_checks": [{"for": ["Cu₂O(100) with 5.6 bridging OH per nm² (a model of copper's native oxide)", "amorphous HfO₂ with 6.7 OH per nm²", "amorphous MoO₃ with 4.1 OH per nm² (a model of molybdenum's native oxide)", "amorphous SiO₂ with 4.1 OH per nm²", "amorphous Ta₂O₅ with 4.7 OH per nm²", "amorphous TiO₂ with 4.1 OH per nm²", "amorphous WO₃ with 4.1 OH per nm² (a model of tungsten's native oxide)", "hydroxylated monoclinic ZrO₂(-111), with 4.5 bridging OH per nm²", "methylated amorphous SiO₂ (a model of SiOCH), with 2.8 Si–CH₃ and 1.4 OH per nm²", "wurtzite CoO(0001) with 5.7 bridging OH per nm² (a model of cobalt's native oxide)", "β-Si₃N₄(0001) with 6.0 OH and 6.0 NH per nm²"], "about": "Plane-wave PAW DFT on slabs in the DFT code, with no zero-point terms. Learned potentials proposed the packings, r²SCAN+rVV10 relaxed them, and any other method is a single point on those. Each energy is that of its own equation, and the full layer is by our own criterion. A lower packing may exist. This method's transition states missed our check against measurements: r²SCAN+rVV10 put 18 of 19, mostly of small molecules on silicon and metals, lower against the gas than experiments do, and was off by 0.38 eV on average (76% of their mean size, or 3.7 decades in a rate at 250 °C), and rev-vdW-DF2 by 0.30 eV (59%). A second check judged r²SCAN+rVV10's mean errors by pass marks that we fixed beforehand. Its measurements are mostly of small molecules, and its desorptions mostly of weakly bound ones, near 200 K. The 55 free-energy barriers to desorption from metals were 22% off, mostly too high, which passes, but is no better than guessing one value for all (rev-vdW-DF2 was 30% off, mostly too low, and misses). Without Au and Ag r²SCAN+rVV10's error is 32%, which would miss. The 31 on bare oxides and graphite were 18% off, which passes (rev-vdW-DF2 was 29% off, and misses). The 20 prefactors of desorption were 1.5 decades off, mostly too high, which only just passes, but is no better than guessing one value for all. The 16 free-energy barriers to a first reaction on metals were 26% off, mostly too low, which misses (rev-vdW-DF2 was 26% off, mostly too low, and misses). The 14 free-energy barriers to a layer's decomposition on metals were 51% off, mostly too high, which misses, and is no better than guessing one value for all (rev-vdW-DF2 was 50% off, and misses). The worst was four times too high, in a perfect layer that left its fragments no free site, and 3 more layers gave no value. The 10 chances that a precursor reacts at a collision were 4.2 decades off, too high in 8, which misses, and is no better than guessing one value for all (rev-vdW-DF2 was 4.0 decades off, too high in 8, and misses). About half of those references are our estimates from the dose that saturates a face, whereas the calculation is for its best site. The 12 chances that H₂ or CH₄ reacts at a collision with a metal were 1.6 decades off, too high in 12, which passes (rev-vdW-DF2 was 1.0 decades off, too high in 10, and passes). The 43 full layers' densities were 27% off, which misses. On metals the outcome was right for 42 of 43 molecules that react on heating, and 18 of 27 that leave whole, which misses. Another 5 of its slowest cases hadn't ended. No rate was checked for a precursor of Mo, Ru or Hf, on a native oxide, or for any precursor on a layer. These are calculated steps on ideal slabs, and no forecast of whether or where a film grows, even where the methods agree. A rule that we built on such steps called 22 of 50 published cases of selective deposition rightly (44%), where always saying “no selectivity” gets 25."}, {"for": ["TiN(111), with a full layer of O in the places of the next N, and H on one O in three", "a disordered RuO₂ layer on Ru(0001), with 3.8 OH per nm² (a model of ruthenium's native oxide)", "bare C54-TiSi₂(001)", "bare Cu(111)", "bare Mo(110)", "bare Pt(111)", "bare Ru(0001)", "bare TiN(100)", "bare W(110)", "bare cubic TaN(100), distorted"], "about": "Plane-wave PAW DFT on slabs in the DFT code, with no zero-point terms. Learned potentials proposed the packings, r²SCAN+rVV10 relaxed them, and any other method is a single point on those. Each energy is that of its own equation, and the full layer is by our own criterion. A lower packing may exist. This method's transition states missed our check against measurements: r²SCAN+rVV10 put 18 of 19, mostly of small molecules on silicon and metals, lower against the gas than experiments do, and was off by 0.38 eV on average (76% of their mean size, or 3.7 decades in a rate at 250 °C), and rev-vdW-DF2 by 0.30 eV (59%). A second check judged r²SCAN+rVV10's mean errors by pass marks that we fixed beforehand. Its measurements are mostly of small molecules, and its desorptions mostly of weakly bound ones, near 200 K. The 55 free-energy barriers to desorption from metals were 22% off, mostly too high, which passes, but is no better than guessing one value for all (rev-vdW-DF2 was 30% off, mostly too low, and misses). Without Au and Ag r²SCAN+rVV10's error is 32%, which would miss. The 31 on bare oxides and graphite were 18% off, which passes (rev-vdW-DF2 was 29% off, and misses). The 20 prefactors of desorption were 1.5 decades off, mostly too high, which only just passes, but is no better than guessing one value for all. The 16 free-energy barriers to a first reaction on metals were 26% off, mostly too low, which misses (rev-vdW-DF2 was 26% off, mostly too low, and misses). The 14 free-energy barriers to a layer's decomposition on metals were 51% off, mostly too high, which misses, and is no better than guessing one value for all (rev-vdW-DF2 was 50% off, and misses). The worst was four times too high, in a perfect layer that left its fragments no free site, and 3 more layers gave no value. The 10 chances that a precursor reacts at a collision were 4.2 decades off, too high in 8, which misses, and is no better than guessing one value for all (rev-vdW-DF2 was 4.0 decades off, too high in 8, and misses). About half of those references are our estimates from the dose that saturates a face, whereas the calculation is for its best site. The 12 chances that H₂ or CH₄ reacts at a collision with a metal were 1.6 decades off, too high in 12, which passes (rev-vdW-DF2 was 1.0 decades off, too high in 10, and passes). The 43 full layers' densities were 27% off, which misses. On metals the outcome was right for 42 of 43 molecules that react on heating, and 18 of 27 that leave whole, which misses. Another 5 of its slowest cases hadn't ended. No rate was checked for a precursor of Mo, Ru or Hf, on a native oxide, or for any precursor on a layer. The agreement is also counted without RPBE, for lack of a dispersion term. These are calculated steps on ideal slabs, and no forecast of whether or where a film grows, even where the methods agree. A rule that we built on such steps called 22 of 50 published cases of selective deposition rightly (44%), where always saying “no selectivity” gets 25."}], "members": [{"member": "Cu₂O(100) with 5.6 bridging OH per nm² (a model of copper's native oxide)", "note": "Si(nPr)(OMe)₃ + H* → SiC₅H₁₃O₂* + CH₄O, up to 2.1 per nm². Its own record lists a doubt.", "r²SCAN+rVV10": -0.85, "rev-vdW-DF2": -0.66, "optB88-vdW": -0.92, "HSE06-D3(BJ)": -1.02}, {"member": "TiN(111), with a full layer of O in the places of the next N, and H on one O in three", "note": "Si(nPr)(OMe)₃ + H* → SiC₅H₁₃O₂* + CH₄O, up to 1.8 per nm². Our oxidised TiN ends in a closed, ordered layer, in which each O is bonded to three Ti, with no terminal OH or open Ti. In r²SCAN+rVV10 at 250 °C, eight inhibitors reacted 3 to 26 decades more slowly on it than on our amorphous TiO₂, so a real, disordered oxide on TiN may be far more reactive.", "r²SCAN+rVV10": -0.84, "rev-vdW-DF2": -0.74, "optB88-vdW": -1.0, "RPBE": 0.57}, {"member": "a disordered RuO₂ layer on Ru(0001), with 3.8 OH per nm² (a model of ruthenium's native oxide)", "note": "Si(nPr)(OMe)₃ → SiC₅H₁₃O₂* + CH₃O*, up to 1.3 per nm². Its own record lists a doubt.", "r²SCAN+rVV10": -1.84, "rev-vdW-DF2": -1.35, "optB88-vdW": -1.67, "RPBE": 0.81}, {"member": "amorphous HfO₂ with 6.7 OH per nm²", "note": "Si(nPr)(OMe)₃ + H* → SiC₅H₁₃O₂* + CH₄O, up to 2.5 per nm².", "r²SCAN+rVV10": -0.87, "rev-vdW-DF2": -0.71, "optB88-vdW": -0.98, "HSE06-D3(BJ)": -1.01, "ωB97M-V": -0.98}, {"member": "amorphous MoO₃ with 4.1 OH per nm² (a model of molybdenum's native oxide)", "note": "Si(nPr)(OMe)₃ → SiC₅H₁₃O₂* + CH₃O*, up to 1.4 per nm². Its own record lists a doubt.", "r²SCAN+rVV10": -1.12, "rev-vdW-DF2": -0.97, "optB88-vdW": -1.33, "HSE06-D3(BJ)": -1.02, "ωB97M-V": -1.09}, {"member": "amorphous SiO₂ with 4.1 OH per nm²", "note": "Si(nPr)(OMe)₃ + H* → SiC₅H₁₃O₂* + CH₄O, up to 2.8 per nm². Its own record lists a doubt.", "r²SCAN+rVV10": -0.68, "rev-vdW-DF2": -0.58, "optB88-vdW": -0.88, "HSE06-D3(BJ)": -0.75, "ωB97M-V": -0.79}, {"member": "amorphous Ta₂O₅ with 4.7 OH per nm²", "note": "Si(nPr)(OMe)₃ + H* → SiC₅H₁₃O₂* + CH₄O, up to 1.6 per nm².", "r²SCAN+rVV10": -1.16, "rev-vdW-DF2": -1.04, "optB88-vdW": -1.3, "HSE06-D3(BJ)": -1.36, "ωB97M-V": -1.23}, {"member": "amorphous TiO₂ with 4.1 OH per nm²", "note": "Si(nPr)(OMe)₃ + H* → SiC₅H₁₃O₂* + CH₄O, up to 2.0 per nm². Its own record lists a doubt.", "r²SCAN+rVV10": -0.95, "rev-vdW-DF2": -0.82, "optB88-vdW": -1.09, "HSE06-D3(BJ)": -1.14, "ωB97M-V": -1.06}, {"member": "amorphous WO₃ with 4.1 OH per nm² (a model of tungsten's native oxide)", "note": "Si(nPr)(OMe)₃ + H* → SiC₅H₁₃O₂* + CH₄O, up to 2.0 per nm². Its own record lists a doubt.", "r²SCAN+rVV10": -0.76, "rev-vdW-DF2": -0.65, "optB88-vdW": -0.93, "HSE06-D3(BJ)": -0.81, "ωB97M-V": -0.84}, {"member": "bare C54-TiSi₂(001)", "note": "Si(nPr)(OMe)₃ → SiC₅H₁₃O₂* + CH₃O*, up to 1.3 per nm². Its own record lists a doubt.", "r²SCAN+rVV10": -2.67, "rev-vdW-DF2": -2.64, "optB88-vdW": -2.8, "RPBE": -0.63}, {"member": "bare Cu(111)", "note": "Si(nPr)(OMe)₃ → SiC₆H₁₅O₃* + ½ H₂ (scission of one of its C–H bonds), up to 2.0 per nm². Its own record lists a doubt.", "r²SCAN+rVV10": -0.24, "rev-vdW-DF2": 0.12, "optB88-vdW": -0.12, "RPBE": 2.33}, {"member": "bare Mo(110)", "note": "Si(nPr)(OMe)₃ → SiC₅H₁₃O₂* + CH₂O* + ½ H₂ (scission of one of its C–H bonds, in whose relaxed product other bonds changed too (Si–O parted)), up to 2.0 per nm². Its own record lists a doubt.", "r²SCAN+rVV10": -2.32, "rev-vdW-DF2": -2.09, "optB88-vdW": -2.14, "RPBE": 0.36}, {"member": "bare Pt(111)", "note": "Si(nPr)(OMe)₃ → SiC₆H₁₅O₃* + ½ H₂ (scission of one of its C–H bonds), up to 1.8 per nm².", "r²SCAN+rVV10": -1.1, "rev-vdW-DF2": -0.71, "optB88-vdW": -0.93, "RPBE": 1.58}, {"member": "bare Ru(0001)", "note": "Si(nPr)(OMe)₃ → SiC₆H₁₅O₃* + ½ H₂ (scission of one of its C–H bonds), up to 1.9 per nm².", "r²SCAN+rVV10": -1.43, "rev-vdW-DF2": -1.05, "optB88-vdW": -1.18, "RPBE": 1.46}, {"member": "bare TiN(100)", "note": "Si(nPr)(OMe)₃ → SiC₅H₁₃O₂* + CH₃O*, up to 1.7 per nm². Its own record lists a doubt.", "r²SCAN+rVV10": -1.92, "rev-vdW-DF2": -1.53, "optB88-vdW": -1.85, "RPBE": 0.96}, {"member": "bare W(110)", "note": "Si(nPr)(OMe)₃ → SiC₅H₁₃O₂* + CH₂O* + ½ H₂ (scission of one of its C–H bonds), up to 2.0 per nm². Its own record lists a doubt.", "r²SCAN+rVV10": -2.42, "rev-vdW-DF2": -2.06, "optB88-vdW": -2.05, "RPBE": 0.5}, {"member": "bare cubic TaN(100), distorted", "note": "Si(nPr)(OMe)₃ → SiC₆H₁₅O₃* + ½ H₂ (scission of one of its C–H bonds on the face's metal atoms), up to 1.3 per nm². Its own record lists a doubt. Our TaN(100) has only three planes, which may be too few. ", "r²SCAN+rVV10": -2.99, "rev-vdW-DF2": -2.48, "optB88-vdW": -2.62, "RPBE": 0.37}, {"member": "hydroxylated monoclinic ZrO₂(-111), with 4.5 bridging OH per nm²", "note": "Si(nPr)(OMe)₃ + H* → SiC₅H₁₃O₂* + CH₄O, up to 2.3 per nm². Its own record lists a doubt.", "r²SCAN+rVV10": -1.77, "rev-vdW-DF2": -1.55, "optB88-vdW": -1.77, "HSE06-D3(BJ)": -2.09, "ωB97M-V": -1.96}, {"member": "methylated amorphous SiO₂ (a model of SiOCH), with 2.8 Si–CH₃ and 1.4 OH per nm²", "note": "Si(nPr)(OMe)₃ + H* → SiC₅H₁₃O₂* + CH₄O, up to 0.7 per nm². Its own record lists a doubt.", "r²SCAN+rVV10": -0.73, "rev-vdW-DF2": -0.69, "optB88-vdW": -0.93, "HSE06-D3(BJ)": -0.88, "ωB97M-V": -0.81}, {"member": "wurtzite CoO(0001) with 5.7 bridging OH per nm² (a model of cobalt's native oxide)", "note": "Si(nPr)(OMe)₃ + H* → SiC₅H₁₃O₂* + CH₄O, up to 2.8 per nm². Its own record lists a doubt. On the cobalt oxide, rev-vdW-DF2 and optB88-vdW nearly close the slab's gap (to 0.1 and 0.2 eV, against 0.9 in r²SCAN+rVV10 and 2.6 in HSE06-D3(BJ)), so their values there deserve less trust. For two layers' loss by heat they put the products 0.4 to 1.1 eV (18 to 36%) below r²SCAN+rVV10's, where HSE06-D3(BJ) put them 0.3 eV above.", "r²SCAN+rVV10": -1.05, "rev-vdW-DF2": -0.84, "optB88-vdW": -1.12, "HSE06-D3(BJ)": -1.1}, {"member": "β-Si₃N₄(0001) with 6.0 OH and 6.0 NH per nm²", "note": "Si(nPr)(OMe)₃ + H* → SiC₅H₁₃O₂* + CH₄O, up to 2.0 per nm². Its own record lists a doubt.", "r²SCAN+rVV10": -0.83, "rev-vdW-DF2": -0.7, "optB88-vdW": -1.01, "HSE06-D3(BJ)": -0.93, "ωB97M-V": -0.99}], "agreement": {"margin": 0.03, "all methods but RPBE": {"on_each_member's_sign": {"agree": 20, "disagree": 1}, "on_each_pair's_order": {"agree": 177, "disagree": 14, "too_close_to_tell": 19}}, "all methods": {"on_each_member's_sign": {"agree": 12, "disagree": 9}, "on_each_pair's_order": {"agree": 172, "disagree": 18, "too_close_to_tell": 20}}, "rev-vdW-DF2 against r²SCAN+rVV10": {"on_each_member's_sign": {"agree": 20, "disagree": 1}, "on_each_pair's_order": {"agree": 186, "disagree": 4, "too_close_to_tell": 20}, "mean_difference": 0.229, "mean_absolute_difference_as_percent_of_the_mean_size": 16.8, "mean_absolute_difference_in_changes_between_members_as_percent_of_their_mean_size": 20.0}, "optB88-vdW against r²SCAN+rVV10": {"on_each_member's_sign": {"agree": 21, "disagree": 0}, "on_each_pair's_order": {"agree": 185, "disagree": 10, "too_close_to_tell": 15}, "mean_difference": -0.00381, "mean_absolute_difference_as_percent_of_the_mean_size": 12.2, "mean_absolute_difference_in_changes_between_members_as_percent_of_their_mean_size": 26.0}, "HSE06-D3(BJ) against r²SCAN+rVV10": {"on_each_member's_sign": {"agree": 11, "disagree": 0}, "on_each_pair's_order": {"agree": 47, "disagree": 3, "too_close_to_tell": 5}, "mean_difference": -0.122, "mean_absolute_difference_as_percent_of_the_mean_size": 14.3, "mean_absolute_difference_in_changes_between_members_as_percent_of_their_mean_size": 38.3}, "ωB97M-V against r²SCAN+rVV10": {"on_each_member's_sign": {"agree": 9, "disagree": 0}, "on_each_pair's_order": {"agree": 32, "disagree": 0, "too_close_to_tell": 4}, "mean_difference": -0.0978, "mean_absolute_difference_as_percent_of_the_mean_size": 10.6, "mean_absolute_difference_in_changes_between_members_as_percent_of_their_mean_size": 19.1}, "RPBE against r²SCAN+rVV10": {"on_each_member's_sign": {"agree": 1, "disagree": 9}, "on_each_pair's_order": {"agree": 37, "disagree": 7, "too_close_to_tell": 1}, "mean_difference": 2.61, "mean_absolute_difference_as_percent_of_the_mean_size": 146.8, "mean_absolute_difference_in_changes_between_members_as_percent_of_their_mean_size": 55.4}}}]}